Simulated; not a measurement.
{"material": "amorphous Ca₀.₈Al₀.₂O₁.₁ on SiGe", "family": "amorphous insulators on silicon, germanium and other cubic channels", "design": {"channel": "SiGe", "host": "Ca", "guest": "Al", "share": 0.2, "nitrogen": 0}, "what": "band alignment of amorphous Ca₀.₈Al₀.₂O₁.₁ and SiGe(001), as the mean of 10 stacks", "method": "A stack is periodic, with two abrupt interfaces on SiGe(001), and has no native oxide, interlayer or hydrogen. No fixed charge is added. The insulator has just enough extra anions to take the electrons of the faces' cut bonds. The channel is an unstrained, ordered cell of eight atoms, and not a random alloy. The insulator was melted and quenched between the faces by the learned potential PET-MAD, with every mass set to 25 u, under restraints that keep the channel whole, its back bonds free of anions, the anions apart and the film unpolarised. Then r²SCAN relaxed it for up to about eight steps at one k-point, with the channel's inner planes held, and lined up the two sides by the potentials at their atoms. The insulator's edges are medians over 6 cells of the glass alone, which PET-MAD quenched and r²SCAN relaxed. They are from PBE0 with 1/ε∞ of exact exchange, in one snapshot of PET-MAD's zero-point and 300 K vibrations. The channel's edges are HSE06's at r²SCAN's lattice, with the valence edge raised as spin–orbit coupling raises r²SCAN's. The code is our DFT code, but for the channel's lattice and spin–orbit shift and the glass's ε∞, which are VASP's. VASP is version 6.6.1, in our patched build r9 for the channel, and our patched build r10 for the permittivity. Stacks and cells of the glass are tested by their structures, with limits of our own, and those that fail are left out of the means. A stack fails if no chain of bonds leads through its insulator, if it holds a molecule of N₂, or if it partly crystallised. A cell of the glass fails for either of the last two reasons, and also counts as partly crystallised if neighbouring cations' bond-order vectors q₆ overlap by over 0.5 on average. One with a bond between two anions is also run in r²SCAN on 2×2×2 k-points, and fails unless it has a gap of at least 0.5 eV there. Any that fail several tests are counted under only one. The method's own check against measurements was made without these tests. PET-MAD gives forces in two ways, as the gradient of its energy and by a quicker direct prediction, which needn't agree with it. The glass alone was quenched with the gradient. The stacks, and the glasses in the method's own check against measurements, were quenched with the direct forces. On average, the middles of the stacks' films are 91% as dense as the glass. The optical permittivity is from r²SCAN in VASP.", "check_against_measurements": {"summary": "This method failed its check, against internal photoemission from one group on 12 channels and photoemission from seven groups on silicon. Between channels, a change in the insulator's conduction edge over the channel's valence edge was 0.68 eV off (root mean square), where 0.5 was allowed and predicting no change gives 0.70. A change of insulator was 0.69 eV off for electrons, against 0.64, and 0.87 for holes, against 0.92. Without silica, both were about twice as far off as predicting no change. Against internal photoemission, the conduction edges of insulators other than silica lay 0.5 eV too low on silicon, on average, and 0.5 eV too high on germanium. Barriers for holes were 0.7 eV too high on average, and Al₂O₃'s and HfO₂'s on silicon 0.9 to 2.3 eV too high. Nine of the alloy channels weren't compared, SiGe among them. The channel's gap, which the barrier for electrons subtracts, is unchecked, as are the density, the permittivity and the bonds.", "properties": {}}, "caveats": ["The potential feels no long-range field, and it sets where the ions near the interface end up, and so the interface's dipole. Melting eight pairs again in r²SCAN moved their mean barriers by up to 0.7 eV, and the standard errors leave that out.", "A stack has a gap if r²SCAN gives it over 0.3 eV at its one k-point. The others are averaged in, and the mean is unsound if they are the majority.", "By our own rule, a cell is partly crystallised if its cations' strongest Bragg peak is over half a perfect crystal's. Glassy ones have 0.15 to 0.4 of it, and some lie between.", "The hybrid's gaps of these glasses can miss those of real films by about 2 eV either way. Silica's is 9.9 eV against a measured 8.9 (Afanas'ev and Stesmans, 2000)."], "percent_of_stacks_with_a_gap": 100.0, "channel_gap_ev": 0.881, "values": {"electron_barrier_ev": 1.901, "hole_barrier_ev": 2.731, "insulator_gap_ev": 5.513, "density_g_cm3": 2.882, "optical_permittivity": 3.099}, "standard_errors_of_sampling": {"electron_barrier_ev": 0.144, "hole_barrier_ev": 0.136, "insulator_gap_ev": 0.037, "density_g_cm3": 0.023, "optical_permittivity": 0.016}, "standard_deviation_between_stacks_ev": 0.411, "with_the_glass_edges_from": {"r2scan": {"electron_barrier_ev": 1.24, "hole_barrier_ev": 1.308}, "hse06": {"electron_barrier_ev": 1.48, "hole_barrier_ev": 2.021}, "dielectric_dependent_pbe0_at_rest": {"electron_barrier_ev": 2.007, "hole_barrier_ev": 2.866}}, "tests_of_the_structures": {"stacks": {"calculated": 10, "passed": 10}, "cells_of_the_glass": {"calculated": 6, "passed": 6}}, "definitions": "The barrier for holes is the channel's valence edge less the insulator's, and that for electrons is the insulator's conduction edge less the channel's. By our own rule, the glass's valence edge passes over one filled level for every 20 anions, which in oxides usually puts it 0.2 to 0.7 eV under the highest, and with nitrogen can put it further. Its conduction edge passes over up to as many empty levels that are spread over fewer than ten atoms.", "run_times": ["r²SCAN and HSE06 on the channel's crystal in our DFT code (8 atoms): 40 s on 16 vCPUs (AMD EPYC).", "melt and quench of the insulator on the channel with PET-MAD, 10 runs (230 atoms): 510 to 1,354 s each on 16 vCPUs (AMD EPYC, Intel Xeon).", "r²SCAN relaxation of the stack in our DFT code, 10 runs (230 atoms): 364 to 640 s each on 16 vCPUs (Intel Xeon).", "melt, quench and vibrations of the glass with PET-MAD, on its energy's gradient, 6 runs (105 atoms): 3,634 to 4,591 s each on 4 vCPUs (AMD EPYC).", "r²SCAN relaxation of the glass in our DFT code, 6 runs (105 atoms): 184 to 454 s each on 16 vCPUs (AMD EPYC, Intel Xeon).", "levels of the glass in our DFT code, once with HSE06 and twice with dielectric-dependent PBE0, 6 runs (105 atoms): 200 to 403 s each on 16 vCPUs (AMD EPYC, Intel Xeon)."]}